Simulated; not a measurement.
{"formula": "SbTe3", "space_group": "P4/mmm", "property": "Bader charges", "method": {"name": "r²SCAN+rVV10, with Bader's analysis of the density", "program": "our DFT code", "known_error": "In our tests on over 100 crystals, our DFT code's and VASP's mean charges of an element differed by 0.01 e in the median, and by about 0.3 e at most, in perchlorates, where our DFT code's match a calculation with all the electrons."}, "notes": ["Sites are numbered by element in the order of the structure's list, and are given only where an element's atoms differ by 0.05 e or more.", "A Bader charge is not an oxidation state: in a salt it's usually smaller, and in an alloy it also counts how the atoms share the space.", "Our own script averages the atoms' charges, and gives any maximum of the density on a bond between two like atoms of a non-metal or metalloid to those atoms.", "Electrons between the atoms, as in an electride, count as an atom's unless the density has a maximum there.", "The values leave out spin–orbit coupling."], "structure": {"cell": {"a": 4.46, "c": 6.299}, "sites": [["Sb", "1a", 0, 0, 0], ["Te", "1b", 0, 0, 0.5], ["Te", "1c", 0.5, 0.5, 0], ["Te", "1d", 0.5, 0.5, 0.5]], "relaxed_in": "r²SCAN+rVV10", "starting_structure": "a calculated one from the Alexandria database"}, "values": {"mean_charges_e": {"Sb": 0.3, "Te": -0.1}, "charges_of_unlike_sites_e": {"Te1": -0.09, "Te2": -0.18, "Te3": -0.03}, "mean_basin_volumes_Å3": {"Sb": 29.3, "Te": 32.0}}, "ground_state": {"method": "r²SCAN+rVV10", "program": "our DFT code", "energy_above_hull_meV_per_atom": 124, "magnetic_order": "none"}, "notes_on_the_results": {"notes": ["The remaining notes are on the crystal's structure and ground state.", "The crystal's relaxation began in space group Pmmm with 4 atoms in the primitive cell, and ended within 0.03 Å of the higher symmetry of space group P4/mmm."]}, "run_times": {"this_property": ["Our DFT code, r²SCAN+rVV10 single point with Bader charges (4 atoms, 1,694 k-points): 10 s on 16 vCPUs (AMD EPYC)."]}}